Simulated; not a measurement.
{"formula": "Mg2CrRh9", "space_group": "P4/mmm", "property": "relaxed structure and formation energy", "method": {"name": "r²SCAN", "program": "dft", "known_error": "On magnetic metals in our tests, it missed measured formation enthalpies by 0.08 eV per atom and volumes by 2% on average. Its competing phases and elements may have used any of our builds. Put on one zero, their energies agreed within 0.13 meV per atom in nine of ten, but about one magnetic run in fifty ended in another state."}, "notes": ["A learned potential took the relaxation's first steps, and DFT finished it. No distortion of lower symmetry was looked for, except any that an order of spins or orbitals brings, so the crystal may be unstable against one.", "The hull is built from a list of measured and predicted phases of these elements, in the same method. Most of those were relaxed by a learned potential and then loosely by DFT, which in a few left the potential's cell as it was.", "In our tests the cohesive energies of 22 transition metals missed by 0.4 eV per atom on average, and a compound carries its elements' errors in proportion.", "The states at the Fermi level are averaged over about 0.1 eV.", "A label such as Rh1 counts that element's sites, in the structure's order.", "The formation energy is relative to hcp Mg, antiferromagnetic bcc Cr and fcc Rh.", "Our list of phases has no other structure of this formula, so none was compared.", "r²SCAN puts the magnetic metals Cr, Fe and Co too low in energy beside many of their compounds, so one that has been made can seem unstable, most of all where that element is among its competing phases. In our tests, the formation energies of CoSb, Co₂P, Zr₂Co, HfCo₂, FeGe, FeSi and Cr₃Si lay about 0.1 to 0.2 eV per atom above measured ones, but those of Pt's alloys with Cr or Fe (CrPt₃, FePt, FePt₃ and Fe₃Pt) lay about as far below.", "r²SCAN can give a metal moments that are too large, or that the real one lacks, and can choose the wrong order."], "values": {"formation_energy_eV_per_atom": -0.187, "energy_above_hull_meV_per_atom": 42, "cohesive_energy_eV_per_atom": 4.84, "band_gap_eV": 0.0, "states_at_fermi_level_per_eV_per_atom": 0.91, "unenhanced_sommerfeld_coefficient_mJ_per_K2_per_mol_of_atoms": 2.14, "density_g_per_cm3": 10.17, "volume_Å3_per_atom": 13.97, "magnetic_order": "antiferromagnetic", "kind_of_order_is_decided_in_this_method": true, "net_moment_μB_per_formula_unit": 0.0, "dimensions_of_bonding": 3, "is_polar": false, "nearest_neighbours_Å": {"Cr–Rh": 2.65, "Rh–Rh": 2.65, "Mg–Rh": 2.7}, "neighbours": {"Mg": "12 Rh (4 at 2.70, 4 at 2.72 and 4 at 2.75 Å) [cuboctahedron]", "Cr": "12 Rh (8 at 2.65 and 4 at 2.70 Å) [cuboctahedron]", "Rh1": "8 Rh at 2.65 Å and 4 Cr at 2.70 Å [cuboctahedron]", "Rh2": "8 Rh (4 at 2.70 and 4 at 2.74 Å) and 4 Mg at 2.72 Å [cuboctahedron]", "Rh3": "4 Mg at 2.70 Å and 8 Rh (4 at 2.73 and 4 at 2.74 Å) [cuboctahedron]", "Rh4": "2 Cr at 2.65 Å, 8 Rh (2 at 2.65, 4 at 2.70 and 2 at 2.73 Å) and 2 Mg at 2.75 Å [cuboctahedron]"}, "shortest_distances_of_other_pairs_Å": {"Mg–Mg": 3.81, "Cr–Cr": 3.81, "Mg–Cr": 3.83}, "lowest_mixture_of_other_formulas": [{"formula": "MgRh3", "space_group": "Imm2", "share_of_atoms": 0.667, "formation_energy_eV_per_atom": -0.267, "structure_is_from": "the Materials Project"}, {"formula": "CrRh3", "space_group": "Pm-3m", "share_of_atoms": 0.333, "formation_energy_eV_per_atom": -0.155, "structure_is_from": "the Materials Project"}], "energy_above_that_mixture_meV_per_atom": 42}, "structure": {"cell": {"a": 3.813, "c": 11.533}, "sites": [["Mg", "2g", 0, 0, 0.3324], ["Cr", "1a", 0, 0, 0], ["Rh", "1c", 0.5, 0.5, 0], ["Rh", "2e", 0, 0.5, 0.5], ["Rh", "2h", 0.5, 0.5, 0.3299], ["Rh", "4i", 0, 0.5, 0.1602]], "relaxed_in": "r²SCAN", "before_relaxation": {"source": "a calculated one from the Alexandria database", "space_group": "P4/mmm", "cell": {"a": 3.839, "c": 11.662}, "sites": [["Mg", "2g", 0, 0, 0.3312], ["Cr", "1a", 0, 0, 0], ["Rh", "1c", 0.5, 0.5, 0], ["Rh", "2e", 0, 0.5, 0.5], ["Rh", "2h", 0.5, 0.5, 0.3292], ["Rh", "4i", 0, 0.5, 0.1579]]}}, "run_times": {"relaxation_and_ground_state": ["The learned potential PET-OMat, first guess at the structure, which DFT may not use (12 atoms): 7 s on 4 vCPUs (AMD EPYC).", "r²SCAN single point (12 atoms, 50 k-points, spin-polarised): 28 s on 4 vCPUs (AMD EPYC).", "r²SCAN single point (24 atoms, 294 k-points, spin-polarised): 3.2 min on 16 vCPUs (AMD EPYC).", "r²SCAN relaxation, 3 runs (spin-polarised): from 15 s (12 atoms, 256 k-points, 5 steps) to 36 s (24 atoms, 294 k-points, 4 steps) on 16 vCPUs (AMD EPYC), summing to 73 s.", "r²SCAN single point, 2 runs (12 atoms, 256 k-points, light settings): 10 s and 22 s (spin-polarised) on 4 vCPUs (AMD EPYC).", "r²SCAN single point, 7 runs (spin-polarised): from 10 s (24 atoms, 128 k-points, light settings) to 23 s (24 atoms, 294 k-points) on 16 vCPUs, summing to 1.8 min.", "r²SCAN relaxation (24 atoms, 294 k-points, spin-polarised, 5 steps): 11 min on 32 vCPUs (Intel Xeon).", "r²SCAN single point with band energies (24 atoms, 294 k-points, bands at 72 k-points, spin-polarised): 81 s on 16 vCPUs (Intel Xeon).", "Together these used 7.8 vCPU-hours."]}}